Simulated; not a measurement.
{"material": "amorphous Be₀.₅Lu₀.₅O₀.₇₆N₀.₃₃ on Si", "family": "amorphous insulators on silicon, germanium and other cubic channels", "design": {"channel": "Si", "host": "Be", "guest": "Lu", "share": 0.5, "nitrogen": 0.3}, "what": "one periodic stack of amorphous Be₀.₅Lu₀.₅O₀.₇₆N₀.₃₃ and Si(001), with two interfaces", "formula": "Be33Lu33N25O61Si88", "method": "A stack is periodic, with two abrupt interfaces on Si(001), and has no native oxide, interlayer, hydrogen or fixed charge. The insulator has just enough extra anions to take the electrons of the faces' cut bonds. The insulator was melted and quenched between the faces by the learned potential PET-MAD, with every mass set to 25 u, under restraints that keep the channel whole, its back bonds free of anions, the anions apart and the film unpolarised. Then r²SCAN relaxed it for up to about eight steps at one k-point, with the channel's inner planes held, and lined up the two sides by the potentials at their atoms. The insulator's edges are medians over 6 cells of the glass alone, which PET-MAD quenched and r²SCAN relaxed. They are from PBE0 with 1/ε∞ of exact exchange, in one snapshot of PET-MAD's zero-point and 300 K vibrations. The channel's edges are HSE06's at r²SCAN's lattice, with the valence edge raised as spin–orbit coupling raises r²SCAN's. The code is our DFT code, but for the channel's lattice and spin–orbit shift and the glass's ε∞, which are VASP's.", "check_against_measurements": {"summary": "This method failed its check, against internal photoemission from one group on 12 channels and photoemission from seven groups on silicon. Between channels, a change in the insulator's conduction edge over the channel's valence edge was 0.68 eV off (root mean square), where 0.5 was allowed and predicting no change gives 0.70. A change of insulator was 0.69 eV off for electrons, against 0.64, and 0.87 for holes, against 0.92. Without silica, both were about twice as far off as predicting no change. Against internal photoemission, the conduction edges of insulators other than silica lay 0.5 eV too low on silicon, on average, and 0.5 eV too high on germanium. Barriers for holes were 0.7 eV too high on average, and Al₂O₃'s and HfO₂'s on silicon 0.9 to 2.3 eV too high. Nine of the alloy channels weren't compared, SiGe among them. The channel's gap, which the barrier for electrons subtracts, is unchecked, as are the density, the permittivity and the bonds.", "properties": {}}, "caveats": ["The potential feels no long-range field, and it sets where the ions near the interface end up, and so the interface's dipole. Melting eight pairs again in r²SCAN moved their mean barriers by up to 0.7 eV, and the standard errors leave that out.", "A stack has a gap if r²SCAN gives it over 0.3 eV at its one k-point. The others are averaged in, and the mean is unsound if they are the majority.", "By our own rule, a cell is partly crystallised if its cations' strongest Bragg peak is over half a perfect crystal's. Glassy ones have 0.15 to 0.4 of it, and some lie between.", "The hybrid's gaps of these glasses can miss those of real films by about 2 eV either way. Silica's is 9.9 eV against a measured 8.9 (Afanas'ev and Stesmans, 2000)."], "against_photoemission": "This very pair wasn't compared. In the check's LaLuO₃ on Si, the insulator's conduction edge over the channel's valence edge is 0.12 eV below one group's measured value, and the barrier for holes is 0.21 eV above what follows from that group's gap of the insulator. In the check's Lu₂O₃ on Si, the insulator's conduction edge over the channel's valence edge is 0.32 eV below one group's measured value, and the barrier for holes is 0.57 eV above what follows from that group's gap of the insulator. Nitrogen moves the valence edge, and this design may miss by another amount.", "this_stack": {"electron_barrier_ev": 1.405, "hole_barrier_ev": 1.968, "r2scan_gap_at_one_k_point_ev": 1.169}, "mean_of_all_stacks": {"electron_barrier_ev": 1.691, "hole_barrier_ev": 1.682, "percent_with_a_gap": 50.0}, "partly_crystallised": false, "strongest_bragg_peak_of_the_cations": 0.117, "mean_atom_of_the_channel_faces": {"bonds_to_insulator_anions": 2.0, "bonds_to_insulator_cations": 0.0, "bonds_along_the_face": 0.0, "share_with_under_four_bonds": 0.0}, "largest_force_left_ev_angstrom": 0.1, "quench_ps": 14.7, "structure_from_learned_potential": {"lattice_angstrom": [[10.88, 0.0, 0.0], [0.0, 10.88, 0.0], [0.0, 0.0, 30.698]], "sites_fractional": [["Si", 0.0425, 0.0271, 0.442], ["Si", 0.232, 0.259, 0.4365], ["Si", 0.0109, 0.5234, 0.4535], ["Si", 0.2467, 0.7189, 0.4449], ["Si", 0.5366, 0.0112, 0.4434], ["Si", 0.7378, 0.2269, 0.4436], ["Si", 0.5321, 0.5226, 0.4428], ["Si", 0.7236, 0.7407, 0.4382], ["Si", 0.1109, 0.3912, 0.3975], ["Si", 0.3821, 0.1276, 0.4031], ["Si", 0.1407, 0.8723, 0.4019], ["Si", 0.3801, 0.6174, 0.3976], ["Si", 0.6366, 0.3764, 0.4002], ["Si", 0.8821, 0.1212, 0.4], ["Si", 0.6232, 0.8774, 0.3927], ["Si", 0.8787, 0.6285, 0.4033], ["Si", 0.9982, 0.2519, 0.3545], ["Si", 0.2577, 0.0027, 0.3562], ["Si", 0.0036, 0.7538, 0.3573], ["Si", 0.249, 0.5006, 0.3536], ["Si", 0.5027, 0.2534, 0.3564], ["Si", 0.7555, 0.0025, 0.3535], ["Si", 0.4963, 0.7485, 0.3528], ["Si", 0.7576, 0.5032, 0.3557], ["Si", 0.125, 0.125, 0.3101], ["Si", 0.375, 0.375, 0.3101], ["Si", 0.125, 0.625, 0.3101], ["Si", 0.375, 0.875, 0.3101], ["Si", 0.625, 0.125, 0.3101], ["Si", 0.875, 0.375, 0.3101], ["Si", 0.625, 0.625, 0.3101], ["Si", 0.875, 0.875, 0.3101], ["Si", 0.0, 0.0, 0.2658], ["Si", 0.25, 0.25, 0.2658], ["Si", 0.0, 0.5, 0.2658], ["Si", 0.25, 0.75, 0.2658], ["Si", 0.5, 0.0, 0.2658], ["Si", 0.75, 0.25, 0.2658], ["Si", 0.5, 0.5, 0.2658], ["Si", 0.75, 0.75, 0.2658], ["Si", 0.125, 0.375, 0.2215], ["Si", 0.375, 0.125, 0.2215], ["Si", 0.125, 0.875, 0.2215], ["Si", 0.375, 0.625, 0.2215], ["Si", 0.625, 0.375, 0.2215], ["Si", 0.875, 0.125, 0.2215], ["Si", 0.625, 0.875, 0.2215], ["Si", 0.875, 0.625, 0.2215], ["Si", 0.0, 0.25, 0.1772], ["Si", 0.25, 0.0, 0.1772], ["Si", 0.0, 0.75, 0.1772], ["Si", 0.25, 0.5, 0.1772], ["Si", 0.5, 0.25, 0.1772], ["Si", 0.75, 0.0, 0.1772], ["Si", 0.5, 0.75, 0.1772], ["Si", 0.75, 0.5, 0.1772], ["Si", 0.125, 0.125, 0.1329], ["Si", 0.375, 0.375, 0.1329], ["Si", 0.125, 0.625, 0.1329], ["Si", 0.375, 0.875, 0.1329], ["Si", 0.625, 0.125, 0.1329], ["Si", 0.875, 0.375, 0.1329], ["Si", 0.625, 0.625, 0.1329], ["Si", 0.875, 0.875, 0.1329], ["Si", 0.9932, 0.0079, 0.089], ["Si", 0.2533, 0.2483, 0.088], ["Si", 0.9977, 0.5039, 0.0865], ["Si", 0.2447, 0.754, 0.0867], ["Si", 0.4949, 0.0034, 0.0876], ["Si", 0.7456, 0.2555, 0.0877], ["Si", 0.4941, 0.5048, 0.0887], ["Si", 0.752, 0.7432, 0.0893], ["Si", 0.1293, 0.3779, 0.0455], ["Si", 0.3718, 0.1238, 0.0397], ["Si", 0.1137, 0.883, 0.0443], ["Si", 0.3648, 0.6218, 0.0415], ["Si", 0.6184, 0.3837, 0.0443], ["Si", 0.8736, 0.137, 0.0427], ["Si", 0.621, 0.8681, 0.0489], ["Si", 0.8662, 0.6208, 0.0396], ["Si", 0.0205, 0.2518, 0.9987], ["Si", 0.2123, 0.029, 0.9972], ["Si", 0.9664, 0.7763, 0.9998], ["Si", 0.2606, 0.4687, 0.9932], ["Si", 0.481, 0.2767, 0.9994], ["Si", 0.7603, 0.9795, 0.0086], ["Si", 0.5156, 0.7317, 0.0025], ["Si", 0.7208, 0.5127, 0.9928], ["Be", 0.06, 0.439, 0.5499], ["Be", 0.0344, 0.6231, 0.5362], ["Lu", 0.2531, 0.7951, 0.5661], ["Be", 0.0138, 0.2878, 0.8549], ["O", 0.255, 0.747, 0.8934], ["Lu", 0.6345, 0.1732, 0.53], ["N", 0.3824, 0.2756, 0.8571], ["Lu", 0.558, 0.9704, 0.8147], ["Be", 0.3708, 0.8709, 0.4951], ["Be", 0.8014, 0.5872, 0.6761], ["Be", 0.2553, 0.113, 0.7568], ["O", 0.5624, 0.2517, 0.9544], ["O", 0.1383, 0.4697, 0.6688], ["O", 0.783, 0.0948, 0.8448], ["O", 0.6402, 0.3008, 0.8736], ["O", 0.9407, 0.6095, 0.7012], ["N", 0.1526, 0.5607, 0.5603], ["O", 0.9775, 0.7455, 0.5509], ["Be", 0.7241, 0.4954, 0.7542], ["Lu", 0.2903, 0.5215, 0.5084], ["O", 0.7379, 0.7228, 0.664], ["Lu", 0.4733, 0.725, 0.6445], ["Lu", 0.5143, 0.4561, 0.7062], ["Lu", 0.5434, 0.6466, 0.8042], ["O", 0.6658, 0.8145, 0.7788], ["N", 0.6383, 0.1168, 0.4608], ["Lu", 0.9689, 0.2032, 0.5157], ["Be", 0.3248, 0.7207, 0.8487], ["O", 0.9603, 0.03, 0.6324], ["Lu", 0.3887, 0.9194, 0.9029], ["Be", 0.9516, 0.5432, 0.7486], ["Be", 0.7371, 0.3919, 0.6675], ["Lu", 0.5251, 0.0939, 0.7089], ["N", 0.8429, 0.5431, 0.7805], ["Be", 0.0454, 0.9168, 0.626], ["O", 0.031, 0.146, 0.8437], ["O", 0.1862, 0.1598, 0.537], ["Lu", 0.9292, 0.0863, 0.7028], ["O", 0.2272, 0.78, 0.8115], ["Be", 0.4466, 0.8354, 0.7392], ["N", 0.8245, 0.4963, 0.6272], ["Lu", 0.8082, 0.9813, 0.9093], ["N", 0.5007, 0.0675, 0.8746], ["Be", 0.3655, 0.1186, 0.8574], ["O", 0.1517, 0.7019, 0.7087], ["Lu", 0.7257, 0.8647, 0.7113], ["Be", 0.0194, 0.9223, 0.7694], ["Be", 0.3042, 0.2331, 0.5213], ["O", 0.0904, 0.5055, 0.7518], ["N", 0.3381, 0.1702, 0.7179], ["N", 0.1181, 0.1451, 0.9786], ["O", 0.3995, 0.9285, 0.7752], ["N", 0.9321, 0.8708, 0.7301], ["N", 0.747, 0.4485, 0.9432], ["O", 0.9951, 0.9521, 0.9057], ["Be", 0.2654, 0.1908, 0.674], ["O", 0.68, 0.0263, 0.9658], ["O", 0.755, 0.797, 0.9109], ["Lu", 0.0247, 0.4919, 0.9101], ["Be", 0.5204, 0.2166, 0.8753], ["O", 0.6194, 0.6421, 0.4593], ["O", 0.8774, 0.12, 0.7716], ["O", 0.4819, 0.4665, 0.4884], ["O", 0.5992, 0.125, 0.5961], ["O", 0.2728, 0.7149, 0.6326], ["O", 0.6211, 0.6331, 0.9831], ["Lu", 0.1277, 0.0844, 0.9099], ["Be", 0.847, 0.3322, 0.93], ["O", 0.2771, 0.9447, 0.5191], ["Lu", 0.7899, 0.4473, 0.5536], ["Lu", 0.5912, 0.6785, 0.9088], ["O", 0.3049, 0.2287, 0.6276], ["O", 0.4422, 0.2318, 0.5298], ["N", 0.2512, 0.0161, 0.8532], ["O", 0.5183, 0.4948, 0.9075], ["Be", 0.6706, 0.1615, 0.9507], ["N", 0.7092, 0.6438, 0.8509], ["N", 0.5997, 0.2882, 0.6752], ["O", 0.7406, 0.8612, 0.5765], ["O", 0.3476, 0.4386, 0.7476], ["Lu", 0.2596, 0.6225, 0.766], ["O", 0.0344, 0.715, 0.9576], ["Lu", 0.7596, 0.0299, 0.6112], ["O", 0.1113, 0.206, 0.6787], ["Lu", 0.4657, 0.2978, 0.7879], ["N", 0.0296, 0.0024, 0.4964], ["O", 0.4571, 0.7792, 0.9552], ["O", 0.5014, 0.9194, 0.4852], ["O", 0.1392, 0.6117, 0.4585], ["Be", 0.088, 0.5688, 0.7016], ["N", 0.5994, 0.1328, 0.7752], ["N", 0.6008, 0.4561, 0.782], ["O", 0.4713, 0.7818, 0.8565], ["O", 0.7211, 0.6239, 0.5534], ["Be", 0.994, 0.7615, 0.6998], ["N", 0.9719, 0.496, 0.5072], ["O", 0.7922, 0.2845, 0.4911], ["O", 0.2598, 0.3274, 0.4837], ["O", 0.4562, 0.7769, 0.5778], ["Lu", 0.277, 0.5089, 0.6182], ["O", 0.1608, 0.9477, 0.5999], ["Lu", 0.0828, 0.8205, 0.865], ["O", 0.5149, 0.8832, 0.6979], ["O", 0.9556, 0.6673, 0.8697], ["N", 0.4548, 0.5307, 0.6476], ["Be", 0.154, 0.0996, 0.8171], ["Lu", 0.3388, 0.4586, 0.8891], ["O", 0.7913, 0.189, 0.9262], ["Be", 0.8179, 0.6955, 0.8837], ["Be", 0.1621, 0.7414, 0.6604], ["Be", 0.7201, 0.2026, 0.6806], ["Be", 0.6183, 0.3934, 0.9185], ["Lu", 0.1889, 0.3361, 0.734], ["Be", 0.1691, 0.0281, 0.5172], ["Be", 0.2669, 0.9207, 0.8009], ["Lu", 0.8382, 0.6989, 0.6032], ["Lu", 0.9787, 0.3774, 0.6419], ["Lu", 0.7503, 0.4558, 0.8365], ["N", 0.3253, 0.7265, 0.4936], ["N", 0.7318, 0.0528, 0.6845], ["Lu", 0.2307, 0.7351, 0.9612], ["Lu", 0.8824, 0.8994, 0.5243], ["O", 0.0281, 0.7881, 0.6477], ["N", 0.2476, 0.9514, 0.9509], ["O", 0.7577, 0.8168, 0.4825], ["N", 0.8913, 0.3479, 0.8737], ["O", 0.9606, 0.9092, 0.8165], ["Be", 0.7441, 0.1328, 0.7891], ["O", 0.1543, 0.9993, 0.7722], ["O", 0.7151, 0.4987, 0.7036], ["Lu", 0.8376, 0.7351, 0.801], ["O", 0.1221, 0.1587, 0.4477], ["N", 0.2185, 0.2216, 0.7916], ["Lu", 0.6022, 0.7622, 0.5316], ["O", 0.3525, 0.5822, 0.832], ["Lu", 0.4942, 0.2915, 0.6113], ["O", 0.8287, 0.0894, 0.5472], ["O", 0.8431, 0.2777, 0.6785], ["O", 0.9726, 0.3432, 0.9585], ["O", 0.6176, 0.3596, 0.5563], ["Lu", 0.1345, 0.1452, 0.6042], ["Be", 0.241, 0.2882, 0.8367], ["Be", 0.4855, 0.3796, 0.5315], ["N", 0.2117, 0.5239, 0.9444], ["Be", 0.9178, 0.071, 0.8197], ["O", 0.38, 0.4344, 0.5631], ["O", 0.3729, 0.3708, 0.9814], ["N", 0.0071, 0.3151, 0.5755], ["Be", 0.7766, 0.2281, 0.8753], ["O", 0.8663, 0.8877, 0.9862], ["O", 0.1419, 0.3632, 0.8654], ["O", 0.4349, 0.6934, 0.7455]]}, "structure_after_r2scan": {"lattice_angstrom": [[10.88, 0.0, 0.0], [0.0, 10.88, 0.0], [0.0, 0.0, 30.698]], "sites_fractional": [["Si", 0.0415, 0.0244, 0.4425], ["Si", 0.2295, 0.255, 0.4366], ["Si", 0.0123, 0.5199, 0.4536], ["Si", 0.2483, 0.7149, 0.4452], ["Si", 0.5345, 0.0094, 0.4437], ["Si", 0.7386, 0.2236, 0.4433], ["Si", 0.5313, 0.5188, 0.4429], ["Si", 0.723, 0.7391, 0.4374], ["Si", 0.111, 0.3887, 0.3974], ["Si", 0.3805, 0.1259, 0.4036], ["Si", 0.1414, 0.8709, 0.4024], ["Si", 0.3797, 0.6147, 0.3974], ["Si", 0.6371, 0.374, 0.4003], ["Si", 0.882, 0.118, 0.3998], ["Si", 0.6214, 0.8762, 0.3928], ["Si", 0.8793, 0.6263, 0.4037], ["Si", 0.9978, 0.25, 0.3543], ["Si", 0.257, 0.0022, 0.356], ["Si", 0.0037, 0.7526, 0.3572], ["Si", 0.2481, 0.4994, 0.3532], ["Si", 0.5018, 0.2519, 0.3564], ["Si", 0.7538, 0.0011, 0.3533], ["Si", 0.4959, 0.7471, 0.3526], ["Si", 0.7567, 0.5022, 0.3556], ["Si", 0.125, 0.125, 0.3101], ["Si", 0.375, 0.375, 0.3101], ["Si", 0.125, 0.625, 0.3101], ["Si", 0.375, 0.875, 0.3101], ["Si", 0.625, 0.125, 0.3101], ["Si", 0.875, 0.375, 0.3101], ["Si", 0.625, 0.625, 0.3101], ["Si", 0.875, 0.875, 0.3101], ["Si", 0.0, 0.0, 0.2658], ["Si", 0.25, 0.25, 0.2658], ["Si", 0.0, 0.5, 0.2658], ["Si", 0.25, 0.75, 0.2658], ["Si", 0.5, 0.0, 0.2658], ["Si", 0.75, 0.25, 0.2658], ["Si", 0.5, 0.5, 0.2658], ["Si", 0.75, 0.75, 0.2658], ["Si", 0.125, 0.375, 0.2215], ["Si", 0.375, 0.125, 0.2215], ["Si", 0.125, 0.875, 0.2215], ["Si", 0.375, 0.625, 0.2215], ["Si", 0.625, 0.375, 0.2215], ["Si", 0.875, 0.125, 0.2215], ["Si", 0.625, 0.875, 0.2215], ["Si", 0.875, 0.625, 0.2215], ["Si", 0.0, 0.25, 0.1772], ["Si", 0.25, 0.0, 0.1772], ["Si", 0.0, 0.75, 0.1772], ["Si", 0.25, 0.5, 0.1772], ["Si", 0.5, 0.25, 0.1772], ["Si", 0.75, 0.0, 0.1772], ["Si", 0.5, 0.75, 0.1772], ["Si", 0.75, 0.5, 0.1772], ["Si", 0.125, 0.125, 0.1329], ["Si", 0.375, 0.375, 0.1329], ["Si", 0.125, 0.625, 0.1329], ["Si", 0.375, 0.875, 0.1329], ["Si", 0.625, 0.125, 0.1329], ["Si", 0.875, 0.375, 0.1329], ["Si", 0.625, 0.625, 0.1329], ["Si", 0.875, 0.875, 0.1329], ["Si", 0.9937, 0.0068, 0.0892], ["Si", 0.2542, 0.2473, 0.0881], ["Si", 0.9987, 0.5034, 0.0866], ["Si", 0.246, 0.7524, 0.0871], ["Si", 0.4961, 0.002, 0.0881], ["Si", 0.7465, 0.2541, 0.088], ["Si", 0.496, 0.5028, 0.0891], ["Si", 0.7533, 0.7416, 0.0893], ["Si", 0.1283, 0.375, 0.0457], ["Si", 0.3735, 0.1215, 0.0399], ["Si", 0.1159, 0.882, 0.045], ["Si", 0.3656, 0.6182, 0.0419], ["Si", 0.621, 0.3825, 0.0446], ["Si", 0.8736, 0.1354, 0.0428], ["Si", 0.6204, 0.8649, 0.0494], ["Si", 0.8691, 0.6207, 0.0389], ["Si", 0.0229, 0.2451, 0.999], ["Si", 0.2155, 0.0241, 0.9977], ["Si", 0.9694, 0.7795, 0.9997], ["Si", 0.2602, 0.4642, 0.9935], ["Si", 0.4823, 0.276, 0.0002], ["Si", 0.7587, 0.9775, 0.0097], ["Si", 0.5185, 0.7266, 0.003], ["Si", 0.7244, 0.5086, 0.9928], ["Be", 0.0606, 0.4349, 0.55], ["Be", 0.0357, 0.6188, 0.5361], ["Lu", 0.2534, 0.7858, 0.5659], ["Be", 0.0138, 0.2739, 0.855], ["O", 0.2564, 0.7387, 0.8944], ["Lu", 0.6327, 0.1635, 0.5299], ["N", 0.383, 0.2661, 0.8566], ["Lu", 0.5579, 0.9598, 0.8156], ["Be", 0.3702, 0.8676, 0.4951], ["Be", 0.8013, 0.5787, 0.6758], ["Be", 0.2529, 0.1033, 0.7568], ["O", 0.5639, 0.2504, 0.955], ["O", 0.1385, 0.4612, 0.6686], ["O", 0.7826, 0.083, 0.8457], ["O", 0.6413, 0.2906, 0.8743], ["O", 0.9415, 0.5989, 0.7006], ["N", 0.1545, 0.5584, 0.5604], ["O", 0.9745, 0.7384, 0.5513], ["Be", 0.7229, 0.4856, 0.754], ["Lu", 0.2917, 0.516, 0.5084], ["O", 0.7393, 0.7149, 0.6644], ["Lu", 0.4744, 0.7167, 0.6448], ["Lu", 0.5148, 0.4477, 0.706], ["Lu", 0.5427, 0.6366, 0.8046], ["O", 0.6659, 0.8037, 0.7798], ["N", 0.6385, 0.1138, 0.4597], ["Lu", 0.9684, 0.1979, 0.5164], ["Be", 0.3244, 0.7108, 0.8497], ["O", 0.9602, 0.0214, 0.6328], ["Lu", 0.3899, 0.91, 0.9036], ["Be", 0.9501, 0.5336, 0.7478], ["Be", 0.7358, 0.383, 0.6676], ["Lu", 0.5262, 0.0847, 0.709], ["N", 0.8415, 0.5348, 0.7799], ["Be", 0.0453, 0.9087, 0.626], ["O", 0.0305, 0.1339, 0.8432], ["O", 0.1856, 0.154, 0.5375], ["Lu", 0.9306, 0.0776, 0.7035], ["O", 0.2257, 0.7698, 0.8129], ["Be", 0.4443, 0.8271, 0.7398], ["N", 0.8205, 0.4892, 0.6267], ["Lu", 0.8089, 0.972, 0.9115], ["N", 0.5006, 0.0587, 0.8752], ["Be", 0.3662, 0.1088, 0.8582], ["O", 0.1524, 0.6921, 0.7093], ["Lu", 0.7266, 0.8552, 0.7123], ["Be", 0.021, 0.9112, 0.7704], ["Be", 0.3025, 0.2273, 0.5214], ["O", 0.0892, 0.4963, 0.7516], ["N", 0.3397, 0.1604, 0.7186], ["N", 0.1213, 0.1396, 0.9792], ["O", 0.3983, 0.9176, 0.7765], ["N", 0.933, 0.8609, 0.7306], ["N", 0.7492, 0.442, 0.9435], ["O", 0.9956, 0.9486, 0.9062], ["Be", 0.2676, 0.1785, 0.6747], ["O", 0.6765, 0.0214, 0.9671], ["O", 0.7576, 0.787, 0.9107], ["Lu", 0.0249, 0.476, 0.9098], ["Be", 0.5218, 0.2075, 0.8745], ["O", 0.6182, 0.6399, 0.4584], ["O", 0.8749, 0.1062, 0.7724], ["O", 0.4837, 0.4633, 0.4892], ["O", 0.5977, 0.1163, 0.5964], ["O", 0.2747, 0.7097, 0.6334], ["O", 0.6236, 0.6277, 0.9833], ["Lu", 0.1308, 0.0774, 0.9104], ["Be", 0.8458, 0.323, 0.9305], ["O", 0.276, 0.9382, 0.5196], ["Lu", 0.7886, 0.4394, 0.5526], ["Lu", 0.5915, 0.6681, 0.9093], ["O", 0.3066, 0.2167, 0.6283], ["O", 0.4413, 0.2231, 0.5282], ["N", 0.2518, 0.008, 0.8533], ["O", 0.5188, 0.4848, 0.9082], ["Be", 0.6689, 0.1559, 0.9513], ["N", 0.7092, 0.6315, 0.8513], ["N", 0.6004, 0.2803, 0.675], ["O", 0.7362, 0.8531, 0.5763], ["O", 0.3471, 0.4294, 0.7477], ["Lu", 0.259, 0.6128, 0.767], ["O", 0.0374, 0.7241, 0.9567], ["Lu", 0.7583, 0.0212, 0.6115], ["O", 0.1142, 0.1942, 0.6793], ["Lu", 0.4612, 0.2868, 0.7872], ["N", 0.0285, 0.9982, 0.4969], ["O", 0.4605, 0.7723, 0.9555], ["O", 0.5011, 0.9186, 0.486], ["O", 0.1408, 0.6079, 0.4591], ["Be", 0.0887, 0.5595, 0.7018], ["N", 0.598, 0.1226, 0.7761], ["N", 0.5988, 0.4456, 0.7815], ["O", 0.4714, 0.7697, 0.8573], ["O", 0.7183, 0.615, 0.552], ["Be", 0.9939, 0.7528, 0.6999], ["N", 0.974, 0.4906, 0.5073], ["O", 0.7941, 0.2787, 0.4908], ["O", 0.2595, 0.3231, 0.4836], ["O", 0.4566, 0.7665, 0.5779], ["Lu", 0.2761, 0.5012, 0.6179], ["O", 0.1579, 0.94, 0.5983], ["Lu", 0.0809, 0.8096, 0.8684], ["O", 0.5145, 0.8748, 0.6987], ["O", 0.9545, 0.6553, 0.8705], ["N", 0.4559, 0.5223, 0.6469], ["Be", 0.1541, 0.0893, 0.8174], ["Lu", 0.3394, 0.4485, 0.8902], ["O", 0.7902, 0.1812, 0.9271], ["Be", 0.8175, 0.6829, 0.8843], ["Be", 0.1636, 0.7349, 0.6615], ["Be", 0.7205, 0.1938, 0.6804], ["Be", 0.6186, 0.3824, 0.92], ["Lu", 0.1884, 0.3269, 0.7334], ["Be", 0.1682, 0.0214, 0.5186], ["Be", 0.266, 0.9104, 0.8022], ["Lu", 0.8336, 0.6897, 0.6022], ["Lu", 0.9763, 0.3729, 0.6416], ["Lu", 0.7499, 0.4432, 0.8363], ["N", 0.3287, 0.7218, 0.4934], ["N", 0.7324, 0.0443, 0.6848], ["Lu", 0.2332, 0.7285, 0.9619], ["Lu", 0.8812, 0.8938, 0.5247], ["O", 0.031, 0.7813, 0.6485], ["N", 0.2502, 0.945, 0.9516], ["O", 0.7569, 0.8132, 0.4822], ["N", 0.8916, 0.3345, 0.8739], ["O", 0.9622, 0.8962, 0.8175], ["Be", 0.7431, 0.1204, 0.7911], ["O", 0.1545, 0.9893, 0.773], ["O", 0.7153, 0.4902, 0.7033], ["Lu", 0.8382, 0.725, 0.8021], ["O", 0.1173, 0.158, 0.4486], ["N", 0.2175, 0.2126, 0.7915], ["Lu", 0.5996, 0.7541, 0.5302], ["O", 0.3508, 0.5717, 0.8329], ["Lu", 0.4941, 0.2843, 0.6114], ["O", 0.8279, 0.0845, 0.5482], ["O", 0.8431, 0.2694, 0.6782], ["O", 0.9728, 0.3337, 0.9585], ["O", 0.6172, 0.3499, 0.5555], ["Lu", 0.1343, 0.1382, 0.605], ["Be", 0.2412, 0.2773, 0.837], ["Be", 0.4842, 0.3692, 0.531], ["N", 0.2091, 0.5174, 0.9448], ["Be", 0.9175, 0.0585, 0.8207], ["O", 0.3781, 0.4222, 0.5631], ["O", 0.3723, 0.3664, 0.9813], ["N", 0.0092, 0.3106, 0.5758], ["Be", 0.7766, 0.2172, 0.8758], ["O", 0.8667, 0.8892, 0.9862], ["O", 0.1417, 0.3478, 0.8668], ["O", 0.4329, 0.6851, 0.7457]]}, "definitions": "The barrier for holes is the channel's valence edge less the insulator's, and that for electrons is the insulator's conduction edge less the channel's. By our own rule, the glass's valence edge passes over one filled level for every 20 anions, which in oxides usually puts it 0.2 to 0.7 eV under the highest, and with nitrogen can put it further. Its conduction edge passes over up to as many empty levels that are spread over fewer than ten atoms.", "run_times": ["r²SCAN and HSE06 on the channel's crystal in our DFT code (8 atoms): 26 s on 16 vCPUs (Intel Xeon).", "melt, quench and vibrations of the glass with PET-MAD, 6 runs (121 atoms): 2,492 to 4,053 s each on 4 vCPUs (AMD EPYC).", "r²SCAN relaxation of the glass in our DFT code, 6 runs (121 atoms): 238 to 1,007 s each on 16 vCPUs (AMD EPYC, Intel Xeon).", "levels of the glass in our DFT code, once with HSE06 and twice with dielectric-dependent PBE0, 6 runs (121 atoms): 530 to 794 s each on 16 vCPUs (AMD EPYC, Intel Xeon).", "melt and quench of the insulator on the channel with PET-MAD, 10 runs (240 atoms): 681 to 1,576 s each on 16 vCPUs (AMD EPYC, Intel Xeon).", "r²SCAN relaxation of the stack in our DFT code, 10 runs (240 atoms): 135 to 484 s each on 16 vCPUs (AMD EPYC, Intel Xeon)."]}